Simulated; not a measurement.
{"formula": "Cs2CuPdCl6", "space_group": "I4/mmm", "property": "magnetic ground state among collinear orders", "method": {"name": "r²SCAN+U+rVV10 (U = 3 eV on Cu)", "program": "dft", "known_error": "It can choose the wrong order, or give one to a crystal that really has none, and on three antiferromagnets of divalent Cu in our tests, r²SCAN with a U made the strongest coupling 1.3 to 1.9 times the measured one. Its competing phases and elements may have used any of our builds. Put on one zero, their energies agreed within 0.13 meV per atom in nine of ten, but about one magnetic run in fifty ended in another state."}, "notes": ["The moments are spins alone, and a site's is that within a sphere whose radius is about 0.4 of its atom's shortest bond.", "A label such as Cl1 counts that element's sites, in the structure's order."], "caution": "Some of these results are doubtful; see the notes after them.", "structure": {"cell": {"a": 7.092, "c": 9.843}, "sites": [["Cs", "4d", 0, 0.5, 0.25], ["Cu", "2a", 0, 0, 0], ["Pd", "2b", 0, 0, 0.5], ["Cl", "4e", 0, 0, 0.2309], ["Cl", "8h", 0.2623, 0.2623, 0]], "relaxed_in": "r²SCAN+U+rVV10 (U = 3 eV on Cu)", "starting_structure": "a calculated one, made by putting other elements into a structure from the Materials Project or the Crystallography Open Database and relaxing it with the learned potential PET-OMat"}, "values": {"magnetic_order": "antiferromagnetic", "kind_of_order_is_decided_in_this_method": false, "net_moment_μB_per_formula_unit": 0.0, "site_moments_μB": {"Pd": [0.36, -0.36], "Cl1": [0.05, -0.05]}, "list_of_orders": [{"order": "the ground state's order (spins opposed in all of the Pd–Pd pairs at 7.03 Å)", "energy_meV_per_magnetic_atom": -5.6}, {"order": "spins opposed in half of the Pd–Pd pairs at 7.03 Å", "energy_meV_per_magnetic_atom": -1.6}, {"order": "parallel spins (0.5 μB on Pd)", "energy_meV_per_magnetic_atom": 0}, {"order": "no moments", "energy_meV_per_magnetic_atom": 39}]}, "ground_state": {"method": "r²SCAN+U+rVV10", "program": "dft", "energy_above_hull_meV_per_atom": 11}, "notes_on_the_results": {"notes": ["By their coarse meshes of k-points, the list's energies can be several meV off.", "The magnetic order is undecided, since the lowest states are too close to rank with confidence. One of them has a net moment of 0.6 μB per formula unit, and the values are for another. Spins are opposed in all of the Pd–Pd pairs at 7.03 Å and in none at 7.09 Å. The spins form alternating (001) layers, 4.9 Å apart.", "This is the lowest state found from seven collinear starts. The list's distances and energies, per Pd, are from rougher runs with fewer k-points, on the structure relaxed from parallel spins. With the full k-points, and relaxed only where that promised a gain, this state lies 2.8 meV per Pd below parallel spins. Relaxing this order promised next to no gain, so its structure is the one to which the parallel start relaxed.", "The crystal comes out as a metal with its U, which suits insulators: a U favours moments, and an order of charges or orbitals that would open a gap can be missed."]}}